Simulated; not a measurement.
{"formula": "Ca4AgBi", "space_group": "C2/c", "property": "band gap", "method": {"name": "HSE06, without phonons or spin–orbit coupling", "program": "dft", "known_error": "In our tests HSE06 closed several narrow gaps, of up to 0.3 eV, and an optical one of 0.75 eV. A zero can also be false where the real crystal has a lower symmetry."}, "notes": ["The remaining notes are on the crystal's structure and ground state.", "r²SCAN can give a metal moments that are too large, or that the real one lacks, and can choose the wrong order."], "caution": "The crystal's structure or ground state is in some doubt; see the notes after the results.", "values": {"band_gap_eV": 0.0}, "structure": {"cell": {"a": 9.961, "b": 14.143, "c": 6.842, "beta": 122.58}, "sites": [["Ca", "8f", 0.1214, 0.1772, 0.0973], ["Ca", "8f", 0.2054, 0.4396, 0.2832], ["Ag", "4e", 0, 0.0022, 0.25], ["Bi", "4e", 0, 0.6354, 0.25]], "relaxed_in": "r²SCAN", "starting_structure": "a calculated one from the Alexandria database"}, "ground_state": {"method": "r²SCAN", "program": "dft", "energy_above_hull_meV_per_atom": 94, "band_gap_eV": 0.0, "band_gap_with_spin_orbit_eV": 0.0, "magnetic_order": "ferromagnetic", "kind_of_order_is_decided_in_this_method": false}, "notes_on_the_results": {"notes": ["Neither spin has a gap at the Fermi level in HSE06.", "The remaining notes are on the crystal's structure and ground state.", "The magnetic order is undecided, since no order with opposed spins was tried."]}, "run_times": {"this_property": ["HSE06 single point with band energies (12 atoms, 45 k-points, bands at 13 k-points, spin-polarised): 3.8 min on 32 vCPUs (Intel Xeon)."]}}